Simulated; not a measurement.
{"formula": "GdVO3", "space_group": "Pnma", "property": "surface energy and band edges", "of": {"face": "(1 0 0)", "termination": "2 O, with Gd at 0.71 Å beneath it as cut"}, "method": {"name": "r²SCAN+U (U = 1 eV on V) on a slab", "program": "dft", "known_error": "Magnets with a gap are untested, and on ten faces of other crystals ionisation energies were on average 0.8 eV too low in r²SCAN and 0.4 eV off in HSE06, and up to 1.7 and 1.1 too low. No slab in those tests had a U."}, "notes": ["The slab was started in the crystal's magnetic order, and no other was tried at the face.", "The moments are sizes, for each element's outermost atoms, however deep those lie. Each is within a sphere whose radius is about 0.4 of its atom's shortest bond, so a change in that bond at the face changes the value by that alone.", "The cut breaks 14.8 Gd–O (2.35 to 2.53 Å) and 9.9 V–O (2.09 Å) bonds per nm², for the two new faces together.", "In the slab's middle, the orbitals that have a U started from the crystal's own filling. Near its faces they went on from a thinner slab's, which had started from that too. The free atoms were slightly shaken. The outer ions' other fillings weren't searched, and one may lie lower.", "The slab is bare and stoichiometric. A learned potential (PET-OMat, with Tb for Gd) chose its cut and starting positions, from which r²SCAN+U relaxed it, with its middle held. A reconstruction may have been missed.", "The remaining notes are on the crystal's structure and ground state.", "In our tests on oxides, the gap in r²SCAN with a U missed measured ones by 0.5 eV on average, and was about as often too wide as too narrow.", "r²SCAN+U can choose the wrong magnetic order, or give one to a crystal that really has none."], "structure": {"cell": {"a": 5.702, "b": 7.59, "c": 5.33}, "sites": [["Gd", "4c", 0.0676, 0.25, 0.4821], ["V", "4a", 0, 0, 0], ["O", "4c", 0.4625, 0.25, 0.6054], ["O", "8d", 0.1918, 0.5531, 0.6988]], "relaxed_in": "r²SCAN+U (U = 1 eV on V)", "starting_structure": "a calculated one from the Materials Project", "slab": {"atoms": 60, "thickness_A": 17.1, "surface_cell": {"a": 5.33, "b": 7.59, "gamma": 90.0}}}, "values": {"surface_energy_J_per_m2": 1.47, "ionisation_energy_eV": 4.1, "electron_affinity_eV": 3.22, "tensile_surface_stress_averaged_over_directions_N_per_m": 0.2, "outer_atoms_move_out_from_slab_middle_A": {"O": -0.21}, "moment_within_spheres_of_topmost_atoms_μB": {"Gd": 6.8, "V": 1.42}, "their_moment_within_spheres_in_the_crystal_μB": {"Gd": 6.84, "V": 1.52}}, "ground_state": {"method": "r²SCAN+U", "program": "dft", "energy_above_hull_meV_per_atom": 0, "magnetic_order": "ferrimagnetic"}, "notes_on_the_results": {"notes": ["A calculation of the band edges in HSE06 failed."]}, "run_times": {"this_property": ["The learned potential PET-OMat, first guess at the structure, which DFT may not use (20 atoms): 8 s on 4 vCPUs (Intel Xeon).", "The learned potential PET-OMat, screening and relaxations of candidate slabs, 4 runs: from 89 s (at most 96 atoms, 1 face) to 4.5 min (at most 200 atoms, 2 faces) on 16 vCPUs, summing to 10 min.", "r²SCAN+U relaxation in a fixed cell, with its SCF unconverged, 2 runs (80 atoms, spin-polarised, cell with vacuum): 30 min (9 k-points) and 55 min (12 k-points) on 16 vCPUs (AMD EPYC).", "r²SCAN+U relaxation in a fixed cell, 3 runs (spin-polarised, cell with vacuum): from 92 min (120 atoms, 9 k-points, 6 steps) to 4.0 h (80 atoms, 9 k-points, 9 steps) on 32 vCPUs (AMD EPYC), summing to 8.8 h.", "r²SCAN+U relaxation in a fixed cell, 5 runs (spin-polarised): from 5.3 min (20 atoms, 144 k-points, 4 steps) to 24 min (40 atoms, 75 k-points, 5 steps) on 16 vCPUs, summing to 74 min.", "r²SCAN+U single point, 10 runs (spin-polarised): from 25 s (20 atoms, 150 k-points) to 24 min (80 atoms, 15 k-points, cell with vacuum) on 16 vCPUs (AMD EPYC), summing to 55 min.", "r²SCAN+U single point, 4 runs (spin-polarised, cell with vacuum): from 9.7 min (80 atoms, 12 k-points) to 3.0 h (60 atoms, 110 k-points) on 32 vCPUs, summing to 5.0 h.", "r²SCAN+U single point with band energies, 2 runs (spin-polarised, cell with vacuum): 11 min (60 atoms, 24 k-points, bands at 29 k-points) and 77 min (120 atoms, 12 k-points, bands at 17 k-points) on 32 vCPUs.", "r²SCAN+U single point with band energies, 2 runs (20 atoms, bands at 1 k-point, spin-polarised): 60 s (36 k-points) and 2.3 min (96 k-points) on 4 vCPUs (Intel Xeon).", "HSE06 single point with band energies (20 atoms, 36 k-points, bands at 5 k-points, spin-polarised): 11 min on 16 vCPUs (Intel Xeon).", "HSE06 single point, with its SCF unconverged (80 atoms, 6 k-points, spin-polarised, cell with vacuum): 21 min on 32 vCPUs (AMD EPYC).", "HSE06 single point, unfinished (80 atoms, 6 k-points, spin-polarised, cell with vacuum): 5.0 h on 32 vCPUs (AMD EPYC).", "HSE06 single point, unfinished (40 atoms, 12 k-points, spin-polarised, cell with vacuum): 20 h on 16 vCPUs (AMD EPYC).", "r²SCAN+U single point, with its SCF unconverged (60 atoms, 30 k-points, spin-polarised, cell with vacuum): 93 min on 16 vCPUs (AMD EPYC).", "r²SCAN+U single point, out of memory (60 atoms, 30 k-points, spin-polarised, cell with vacuum): 13 s on 16 vCPUs (AMD EPYC).", "Together these used 1067 vCPU-hours.", "These runs were for 4 cuts of its faces together."]}}